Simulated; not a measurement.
{"formula": "AuF2", "space_group": "Cmce", "property": "refractive index and optical absorption", "method": {"name": "r²SCAN+rVV10 by independent particles, moved to HSE06's gap, without excitons, local fields, phonons or spin–orbit coupling", "program": "dft", "known_error": "We have no test on magnets, and in our tests on 54 other crystals with direct gaps over 1.2 eV, it missed the refractive index measured below the gap by 3% on average."}, "notes": ["Spin–orbit coupling, which is left out, narrows the band gap by an estimated 0.12 eV, and may move the onsets by as much.", "The onsets share the error of HSE06's gap. We have no test on such magnets, and in our tests on 44 magnetic insulators of 3d metals HSE06 missed the measured gap by 0.7 eV on average.", "Coordinates of k are in the reciprocal axes of the conventional cell.", "The remaining notes are on the crystal's structure and ground state.", "Without a U, the gap in r²SCAN+rVV10 of a compound with moments on an open d shell can be several times too narrow.", "With spin–orbit coupling a gap in r²SCAN+rVV10 is usually too narrow, so it needn't be nearer the real one than the gap without.", "r²SCAN+rVV10 can choose the wrong magnetic order, or give one to a crystal that really has none."], "caution": "Some of these results are doubtful; see the notes after them.", "structure": {"cell": {"a": 5.908, "b": 5.921, "c": 5.088}, "sites": [["Au", "4a", 0, 0, 0], ["F", "8e", 0.25, 0.1308, 0.25]], "relaxed_in": "r²SCAN+rVV10", "starting_structure": "a calculated one from the Alexandria database"}, "values": {"refractive_index_at_long_wavelengths": 2.32, "electronic_permittivity": 5.37, "refractive_index_at_589_nm": 2.9, "refractive_index_at_589_nm_by_polarisation": {"along a": 3.49, "along b": 1.79, "along c": 3.12}, "birefringence_at_long_wavelengths": 0.917, "birefringence_at_589_nm": 1.698, "abbe_number": null, "onset_of_direct_absorption_at_1_per_μm_eV": 2.49, "onset_above_band_gap_eV": 0.28, "onset_of_direct_absorption_at_10_per_μm_eV": 2.51, "direct_absorption_at_589_nm_per_μm": 0, "efficiency_of_an_ideal_solar_cell_0.5_μm_thick_by_direct_absorption_percent": 11.0}, "ground_state": {"method": "r²SCAN+rVV10", "program": "dft", "energy_above_hull_meV_per_atom": 71, "magnetic_order": "antiferromagnetic"}, "notes_on_the_results": {"notes": ["Every transition is moved up by 1.51 eV, which makes the least direct gap 2.49 eV, as in HSE06. The band gap in HSE06 is 2.22 eV, and without phonons nothing is absorbed between the two.", "The transition across r²SCAN+rVV10's least direct gap, at the zone-boundary point k = (0.5, 0.5, 0.5), is forbidden or nearly so: its Kane energy 2|p|²/m is under 0.01 eV. No transition at that point up to 3.0 eV higher has a mean Kane energy of 1 eV. But absorption is strong just above that gap, so the transition across the least direct gap doesn't describe the edge.", "The polarisations' onsets lie close together: their spread, from where one reaches 1 per μm to where all do, is 0.02 eV.", "Up to 9 eV, the mean ε₂, smoothed by 0.1 eV, has peaks of 20 at 2.7 eV, 4.5 at 4.6 eV and 2.4 at 7.8 eV.", "The mean index rises by 2.0735 from 656 to 486 nm, for an Abbe number of 0.9, which doesn't count, since the crystal absorbs at or near those wavelengths.", "Sunlight (AM1.5G) offers 10.3 mA/cm² above the band gap of 2.22 eV, of which a film 500 nm thick on a mirror, with no reflection at its front, absorbs 6.3 by direct transitions. With only the radiative loss of a perfect absorber with that gap, a film's efficiency would be 11.0%. That is as uncertain as the absorption near the edge.", "The shift exceeds the gap that it corrects, so the strength of the absorption near the edge is uncertain. Where that absorption is strong, the index is uncertain too, even at long wavelengths. In a magnet one shift for all transitions is crude, and those within an ion's own shell, which colour many such crystals, are missing. Local fields would lower the index and the absorption most for light polarised perpendicular to its layers. In our tests on four layered semiconductors, that index less the one within the layers was 0.2 to 0.6 too high, so a large birefringence may be half the real one, and a small one many times too small or of the wrong sign. If p, d or f levels of Au form a band edge, spin–orbit coupling mixes them, which can brighten a weak or forbidden transition, though not one that parity forbids.", "The remaining notes are on the crystal's structure and ground state.", "The crystal's relaxation began in space group P2_1/c with 6 atoms in the primitive cell, and ended within 0.03 Å of the higher symmetry of space group Cmce."]}, "run_times": {"this_property": ["HSE06 single point with band energies (6 atoms, 72 k-points, bands at 4 k-points, spin-polarised): 17 s on 16 vCPUs (AMD EPYC).", "r²SCAN+rVV10 single point with independent-particle optics (6 atoms, 500 k-points, 53 bands, k·p interpolation between the k-points, spin-polarised): 26 s on 16 vCPUs (AMD EPYC).", "r²SCAN+rVV10 single point with independent-particle optics (6 atoms, 500 k-points, 1 k-point for the optics, 9 empty bands, spin-polarised): 18 s on 16 vCPUs (AMD EPYC).", "Together these used 16 vCPU-minutes."]}}